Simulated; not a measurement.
{"material": "amorphous Hf₅₉Si₂₆Sc₁₅ oxynitride with 43% N", "family": "amorphous high-κ oxides", "design": {"base": "Hf", "second": "Sc", "second_percent": 15, "third": "Si", "third_percent": 26, "fourth": null, "fourth_percent": 0, "nitrogen": 43}, "nominal_atomic_percent": {"Hf": 22.83, "N": 26.36, "O": 34.94, "Sc": 5.8, "Si": 10.06}, "method": "One cell of this glass, which learned potentials quenched from the melt and DFT then relaxed. One cell's values scatter about the glass's. Springs kept the hot anions from pairing. So fast a quench leaves more disorder than a real glass has, and the composition may really crystallise or unmix. VASP then calculated the cells in r²SCAN+rVV10 at one k-point, without spin. A cell counts as relaxed if no force is over 0.15 eV/Å. A learned potential proposes how the ions follow a strain or a field, and directions in which it slides are pinned. That can leave one cell's modulus a fifth too high. The moduli are Voigt's averages, an upper bound. Neighbours are counted within 1.32 times the cation's usual distance to its three nearest anions, and their means are over the cations. The mean bond length averages each kind of bond's median. The formation energy is from the elements' crystals and molecules, whose runs had their own cutoff and k-meshes, with no correction. The electrons' responses are plain r²SCAN's. The spectrum is of independent electrons on a finer mesh, with the empty bands raised by HSE06's shift. Tauc's line is fitted where α is 30,000 to 200,000 per cm, and no gap is given where it ends well below the cells' lowest transitions. The index is at 633 nm, from ε∞ in a finite field, with that spectrum's dispersion.", "check_against_measurements": {"summary": "Against measurements on dense films and bulk glasses of oxides and oxynitrides, this method's mean error, and its root-mean-square error in a change, were: density 1% low and 5% (45 cases); Young's modulus 18% low and 21% (29 cases); index 1% high and 3% (34 cases); dielectric constant κ 3% low and 37% (76 cases); Tauc gap 13% low and 23% (31 cases, and 1 with no value). Over amorphous materials of all sorts, they were 1% high and 2% for 50 bond lengths, and 1% high and 13% for 53 coordination numbers. No formation energy or thermal conductivity was compared.", "properties": {"density": {"bar": "met", "least_change_taken_as_resolved": "12%"}, "Young's modulus": {"bar": "missed, with an error in a change of 21% (23% among films), against a bar of 11% and 64% for predicting no change", "least_change_taken_as_resolved": "26%"}, "refractive index": {"bar": "missed, with an error in a change of 4.1% among films, against a bar of 3.5% and 19% for predicting no change", "least_change_taken_as_resolved": "7%"}, "dielectric constant κ": {"bar": "missed, with an error in a change of 37% (45% among films), against a bar of 15% and 90% for predicting no change", "least_change_taken_as_resolved": "57%"}, "Tauc gap": {"bar": "missed, with an error in a change of 23%, against a bar of 9% and 39% for predicting no change", "least_change_taken_as_resolved": "26%"}, "mean bond length": {"bar": "missed, with an error in a change of 2.7% among films, against a bar of 2% and 22% for predicting no change", "least_change_taken_as_resolved": "4%"}, "mean coordination number": {"bar": "missed, with an error in a change of 13% (15% among films), against a bar of 10% and 69% for predicting no change", "least_change_taken_as_resolved": "17%"}}}, "atoms_in_the_cell": {"Hf": 23, "N": 26, "O": 36, "Sc": 6, "Si": 10}, "density_g_per_cm3": 7.436, "youngs_modulus_gpa": 163.468, "mean_coordination": 5.436, "mean_bond_length_angstrom": 2.062, "formation_energy_ev_per_atom": -2.656, "bulk_modulus_gpa": 145.442, "shear_modulus_gpa": 62.265, "failures": [], "structure_from_the_learned_potential": {"cubic_cell_side_angstrom": 10.824, "positions_angstrom": {"Hf": [[3.766, 0.465, 9.697], [2.255, 8.122, 10.333], [8.447, 0.829, 3.077], [3.32, 5.817, 8.768], [9.051, 10.021, 6.394], [3.382, 5.586, 1.137], [6.615, 8.235, 3.822], [8.607, 6.334, 5.906], [3.783, 1.726, 1.819], [8.448, 5.576, 9.142], [2.101, 10.746, 7.196], [5.621, 5.684, 6.569], [6.398, 3.899, 2.589], [5.522, 3.796, 10.285], [0.696, 7.739, 7.029], [3.95, 2.603, 7.061], [0.868, 6.712, 3.005], [3.062, 7.753, 4.753], [6.435, 0.668, 7.838], [1.719, 2.974, 9.859], [6.807, 0.646, 0.145], [0.652, 10.35, 3.848], [3.749, 4.665, 4.292]], "N": [[5.82, 4.628, 4.634], [0.117, 8.775, 10.468], [5.57, 5.179, 1.006], [10.022, 2.46, 3.682], [6.999, 10.171, 6.35], [9.931, 7.252, 1.92], [8.343, 4.778, 2.478], [2.968, 6.237, 3.178], [7.334, 7.167, 9.685], [10.713, 0.335, 2.191], [1.841, 7.153, 8.58], [0.919, 0.931, 5.47], [3.299, 4.203, 10.389], [6.901, 2.084, 3.741], [2.88, 3.263, 5.453], [2.514, 1.436, 0.259], [1.971, 1.753, 3.122], [5.819, 1.965, 6.418], [8.418, 7.158, 4.123], [4.864, 10.815, 0.609], [8.274, 1.47, 1.209], [2.536, 1.736, 8.328], [0.042, 3.351, 6.38], [3.938, 6.961, 10.524], [0.173, 9.872, 7.612], [1.43, 6.682, 0.883]], "O": [[10.517, 0.499, 9.909], [7.487, 9.552, 0.272], [7.479, 5.128, 7.249], [4.198, 0.068, 3.033], [8.804, 9.437, 8.78], [0.242, 2.739, 0.931], [0.117, 4.929, 3.396], [7.558, 3.975, 9.918], [6.24, 9.566, 8.902], [1.073, 6.932, 5.236], [2.692, 9.491, 1.177], [1.659, 8.7, 3.514], [9.643, 10.041, 4.476], [5.708, 2.498, 1.013], [7.842, 1.173, 9.257], [7.038, 10.144, 3.495], [4.39, 10.624, 7.697], [2.369, 8.912, 6.332], [7.144, 7.241, 2.049], [9.95, 6.119, 10.255], [3.425, 0.783, 5.529], [6.68, 7.321, 5.982], [10.147, 5.696, 7.555], [2.359, 9.933, 9.265], [3.734, 6.12, 5.776], [4.81, 7.021, 7.878], [9.476, 8.011, 6.594], [10.524, 3.479, 9.138], [5.012, 8.433, 2.19], [4.839, 8.803, 4.954], [1.774, 4.454, 8.185], [4.752, 4.31, 7.983], [8.821, 4.446, 5.036], [5.329, 1.802, 9.344], [8.988, 1.348, 5.973], [4.041, 3.63, 2.56]], "Sc": [[5.914, 7.158, 0.472], [5.426, 8.788, 7.074], [1.021, 10.69, 0.539], [9.32, 2.231, 10.366], [5.627, 0.402, 4.771], [7.244, 3.083, 5.472]], "Si": [[10.643, 7.193, 0.4], [0.387, 2.0, 2.398], [10.359, 9.821, 9.212], [7.519, 8.835, 9.641], [8.543, 6.538, 2.553], [4.218, 9.774, 1.779], [0.196, 4.25, 7.692], [9.536, 4.165, 3.578], [2.307, 1.808, 4.816], [10.404, 2.088, 5.528]]}}, "structure_relaxed_by_dft": {"cubic_cell_side_angstrom": 10.771, "positions_angstrom": {"Hf": [[3.736, 0.441, 9.674], [2.246, 8.082, 10.259], [8.425, 0.784, 3.074], [3.324, 5.79, 8.713], [9.012, 9.99, 6.364], [3.349, 5.562, 1.14], [6.581, 8.183, 3.82], [8.581, 6.307, 5.872], [3.768, 1.714, 1.822], [8.459, 5.479, 9.078], [2.087, 10.714, 7.163], [5.62, 5.647, 6.537], [6.358, 3.863, 2.587], [5.502, 3.759, 10.227], [0.691, 7.71, 6.972], [3.944, 2.589, 7.081], [0.834, 6.688, 3.003], [3.058, 7.727, 4.708], [6.413, 0.649, 7.812], [1.678, 2.971, 9.834], [6.778, 0.598, 0.172], [0.707, 10.348, 3.833], [3.714, 4.651, 4.282]], "N": [[5.794, 4.616, 4.609], [0.086, 8.723, 10.389], [5.555, 5.15, 0.971], [9.957, 2.438, 3.672], [6.951, 10.113, 6.288], [9.872, 7.219, 1.888], [8.303, 4.737, 2.442], [2.939, 6.214, 3.161], [7.327, 7.08, 9.574], [10.677, 0.35, 2.17], [1.849, 7.121, 8.504], [0.901, 0.961, 5.491], [3.284, 4.17, 10.338], [6.869, 2.059, 3.743], [2.881, 3.274, 5.484], [2.492, 1.436, 0.285], [1.946, 1.765, 3.147], [5.796, 1.947, 6.395], [8.408, 7.132, 4.088], [4.834, 10.733, 0.63], [8.244, 1.439, 1.207], [2.51, 1.72, 8.322], [0.061, 3.417, 6.282], [3.928, 6.94, 10.452], [0.165, 9.843, 7.554], [1.436, 6.64, 0.871]], "O": [[10.457, 0.518, 9.846], [7.429, 9.424, 0.275], [7.464, 5.018, 7.184], [4.133, 0.059, 3.054], [8.738, 9.421, 8.704], [0.23, 2.77, 0.923], [0.142, 4.869, 3.335], [7.572, 3.887, 9.891], [6.191, 9.496, 8.863], [1.046, 6.874, 5.185], [2.655, 9.449, 1.166], [1.641, 8.669, 3.488], [9.622, 10.069, 4.451], [5.678, 2.458, 1.014], [7.798, 1.16, 9.244], [7.004, 10.081, 3.428], [4.359, 10.567, 7.662], [2.339, 8.88, 6.27], [7.08, 7.18, 2.057], [9.932, 6.031, 10.211], [3.393, 0.792, 5.523], [6.673, 7.268, 5.938], [10.118, 5.708, 7.514], [2.308, 9.895, 9.228], [3.726, 6.102, 5.757], [4.806, 6.985, 7.837], [9.431, 7.997, 6.525], [10.442, 3.489, 9.051], [4.942, 8.357, 2.238], [4.821, 8.77, 4.944], [1.79, 4.425, 8.146], [4.777, 4.284, 7.98], [8.781, 4.442, 4.987], [5.287, 1.773, 9.297], [8.922, 1.4, 6.012], [4.019, 3.637, 2.544]], "Sc": [[5.896, 7.131, 0.45], [5.376, 8.748, 7.038], [1.0, 10.637, 0.516], [9.217, 2.269, 10.32], [5.606, 0.42, 4.758], [7.247, 3.073, 5.495]], "Si": [[10.6, 7.144, 0.384], [0.382, 2.013, 2.387], [10.301, 9.787, 9.146], [7.487, 8.751, 9.568], [8.496, 6.492, 2.522], [4.173, 9.71, 1.802], [0.221, 4.255, 7.632], [9.492, 4.137, 3.539], [2.277, 1.845, 4.837], [10.34, 2.11, 5.515]]}}, "run_times": ["melt and quench on the learned potential PET-MAD-S 1.6 (with VASP's single points, to correct its pressure), 6 runs (98 to 101 atoms): 7,157 to 10,677 s each on 4 vCPUs (AMD EPYC).", "r²SCAN+rVV10 relaxation in VASP, 6 runs (98 to 101 atoms): 538 to 3,297 s each on 16 vCPUs (AMD EPYC, Intel Xeon).", "r²SCAN response to a field in VASP, 4 runs (98 to 101 atoms): 1,548 to 2,586 s each on 16 vCPUs (AMD EPYC).", "r²SCAN+rVV10 force constants in VASP, 4 runs (98 to 101 atoms): 550 to 1,230 s each on 16 vCPUs (AMD EPYC, Intel Xeon).", "r²SCAN+rVV10 elastic constants in VASP, 6 runs (98 to 101 atoms): 899 to 1,800 s each on 16 vCPUs (AMD EPYC, Intel Xeon).", "HSE06 levels in VASP, 4 runs (98 to 101 atoms): 154 to 273 s each on 16 vCPUs (AMD EPYC, Intel Xeon).", "r²SCAN optical spectrum in VASP, 4 runs (98 to 101 atoms): 875 to 1,099 s each on 16 vCPUs (AMD EPYC)."]}